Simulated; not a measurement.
{"film": "Ru", "face": "Ru(10-15)", "precursor": "Ru(Me-amd)2(CO)2", "co_reactants": ["N2H4"], "abbreviations": {"HMe-amd": "N,N'-dimethylacetamidine, C4H10N2", "Me-amd": "N,N'-dimethylacetamidinate, C4H9N2"}, "about": "A calculated cycle of thermal atomic layer deposition (ALD), in growth on one face of the film itself, so it says nothing of nucleation on another material. Its values are calculated, and use a measurement only where they say so. The precursor and the process may never have been tried, and volatility wasn't calculated. * marks an adsorbed species, (g) a gas and (s) a solid. Formulas show which atoms are joined, and no multiple bonds.", "caveat": "In rev-vdW-DF2's tests of this slab with Cl, CO and an adatom, a finer k-mesh than the energies' moved an energy of adsorption by up to 0.01 eV (0.6%), a wider cell (where the site was the same) by 0.01 eV (0.6%), and more held layers by 0.13 eV (7.0%), where the percentages are of those energies' mean size.", "series": ["Thermal ALD on Ru(10-15) with N2H4, in which the metal's precursor changes", "Thermal ALD on Ru(10-15) from Ru(Me-amd)2(CO)2, in which the co-reactant changes", "Thermal ALD from Ru(Me-amd)2(CO)2 and N2H4, in which the film or its face changes"], "conditions": "Ru(Me-amd)2(CO)2 at 10 Pa for 2 s, then N2H4 at 100 Pa for 10 s, each followed by 5 s in vacuum.", "method": {"slab": "The slab was cut from the crystal at rev-vdW-DF2's lattice (a = 2.711, c = 4.276 Å), and is 7.2 Å thick, with its lowest 50% of atoms held. It has narrow (0001) terraces, between steps of both close-packed sorts.", "dft": "Plane-wave PAW DFT in our DFT code. Each adsorbed fragment and each step was calculated alone on a slab about 11 to 14 Å wide. Learned potentials proposed poses and paths, and rev-vdW-DF2 gave the structures and the adsorbates' harmonic vibrations. r²SCAN+rVV10, optB88-vdW and RPBE are single points on those. optB88-vdW is close kin to rev-vdW-DF2, so their agreement shows little. RPBE has no dispersion, and can leave a molecule unbound on those structures, which acts as a false barrier to its landing, so its kinetics means little for bulky precursors.", "network": "The steps were listed by rule: the loss of each ligand, the scissions of small fragments, chosen transfers of H and of ligands, and the ways to volatile products. A step outside that list may be faster. A metal complex or silane that any of our cycles doses is taken only in the pose in which it lands, even where a step makes it on the face. Some have a form that is lower by 0.2 to about 2 eV, so such a step can be far too slow. A larger ligand breaks down only by the one or two routes that a rough search with the learned potential PET-MAD found easiest, and takes H in one order. That choice matters: for one Ru precursor, adding other cycles' carbon fragments cut the growth 7 to 600 times, and the precursor's own deposition thousands of times.", "rates": "Harmonic transition-state theory, on the adsorbates' own modes less a saddle's lowest, with those under 50 cm⁻¹ raised to that, and ideal gases with their full entropy. There's no tunnelling, and equivalent paths count once. Diffusion and a molecule's landing in its adsorbed state are assumed to have no barrier. An atom joins or leaves a solid, with no barrier, as a bare adatom. On a flat face a lone one usually lies well above the solid, so the last ligand may leave more easily at a real step or island. A metal atom can also do so with one of the face's O, as at a kink, and in a further run with one halogen. Either can give etching, which may or may not be real. Where DFT's layers of a compound film's own elements, or of Al or Zn, gather into islands, atoms also pass straight between those and the solids, which can speed etching as well as growth, though a step's values are a lone adatom's. Other atoms first have to leave theirs.", "simulation": "Our own mean-field rate equations, with 15 sites a nm² and nothing fitted to measurements, ran from the clean face for up to 100 cycles. Residues can go on building up for thousands, so even a growth that isn't marked as still changing may later fall, or stop. By-products never return, one with a metal, Si or B but no C or H leaves no faster than its vapour pressure in that functional allows (where it isn't also a reactant, and the calculated solids and 100 Pa of O2 can make it up; RPBE's is often many powers of ten above the others', and can give false etching), and the face keeps its structure. In a cycle, residues stay on top and block the face, and a solid that their chemical potentials favour is only noted. The precursor was also run by itself, on the steps that all its cycles on this face share, and once more with its metal's carbides, nitrides, oxides and phosphides free to grow and one atomic layer of the film within reach. Any carbon of its own can also become graphite, with no barrier, in a third such run, and in no other. In those three its own O, and its N except on a nitride, are crowded as its other fragments are. No other solid has a surface of its own, so the model can miss the growth of an oxide that ends a real window. The cycles ended sooner only where they repeated exactly, or were very slow to integrate. Any others are marked as still changing if their deposit varied by over 5% plus 0.005 atoms a nm² in the last 30, unless they swing. A swing's mean can depend on the time steps. Bare foreign adatoms that are under 1e-20 a site name no solid, unless the face also holds islands of them, or bare carbon chains.", "crowding": "A fragment's binding weakens as in DFT's layers of it, or of one with the same two or more atoms other than H, and steeply beyond the densest, which a small cell can make too sharp for a large ligand. Any other, and NH3, is raised by the layer's spreading pressure times its van der Waals footprint, and if it's volatile by at most its binding. Any attraction in DFT's layers is left out, unless single atoms gather into islands. A gas with a calculated vapour pressure counts as volatile above 1e-4 Pa, a sharp switch that can itself start or stop the growth. Only this cycle's own layers lend their curves, so another cycle on this face may crowd the same fragment differently. A molecule that may lie on top of the layer takes almost no room, so one that evaporates slowly can pile up past a layer. A metal complex's saddle is raised as its reactants are, and any other by the mean of its two sides. There are no hydrogen bonds between unlike species, so NH3 and H2O are hindered too much. In 5678 of our rev-vdW-DF2 calculations of a fragment or a saddle in a layer of another, made after this rule was chosen, the mean rise was 0.52 eV, and 0.80 eV by this rule, whose mean error was 0.50 eV (77% of the rises' mean size). 40% of those layers were of O, CO, Cl or F, and 75% on pure metals. A full layer can jam, since a step's products need their whole size in it, which can give a false lack of growth. Growth can be very sensitive to those sizes: making one residue 7% smaller cut one cycle's a hundredfold, and giving fragments that differ only in H their own sizes, in place of one, moved some onsets by over 200 K, in several functionals alike. The model also assumes that H crowds only H, that bare metal atoms crowd only each other, that a co-reactant's own O, N, halogen, Si, B, Al or Zn species crowd only each other (but for O beside a halide or oxide precursor), and that all the rest crowd each other. In DFT's layers those groups do crowd each other. The assumption stands in for a real layer's defects and for reactions on top of it, so the groups' amounts can add up to more than a real face holds. One further run has a single group. Where a layer was calculated in two cells, and its lone fragment binds more strongly in the wider one than in the narrower, that gain is left out, as is any smaller repulsion."}, "checks_against_measurements": ["This model missed our pass mark against published processes (70% of each outcome right, and temperatures within 50 K, better than guessing their median and 75% in order). So did an earlier version, whose cases guided its changes. It ran at its own doses, on flat faces, and is fitted to no case, but wasn't built blind to any. Growth counted, self-limited or not, at any temperature that the paper tried, unless one foreign solid stayed favoured. The figures are rev-vdW-DF2's. Its new cases are too few for a pass. Of 6 processes that grew the metal, it grew it in 3, but all of those are just old cases with one more dose. In 6 that grew an oxide or a nitride, it grew no metal, but nothing else either. For 7 precursors, its temperatures of decomposition were a mean 219 K from the published ones (42% of the absolute temperature; +162 K with its sign), or 120 K (23%; +40 K) if their carbon can become graphite, against 85 K for guessing their median. Many of the published ones are only upper bounds, and one is disputed. On the old cases, which are no test of the changes, it grew the metal in 19 of the 24 that did (RPBE in 4, and rev-vdW-DF2 in 2 if every adsorbate crowds every other), and wrongly in 3 of the 11 that didn't. It was off by 78 K (16%; +58 K) in 18 lowest reported temperatures of growth, against 47 K for guessing, and by 267 K (50%; +255 K) in 8 of decomposition, or 126 K (24%; +37 K) with graphite, against 86 K. Temperatures outside 50 to 650 °C count as those ends, and without graphite 9 of the 15 precursors didn't decompose below 650 °C. Most of the processes that grew the metal burn the ligands of Ru, Rh or Ir, and none confirms the model's growth from a chloride, or of a silicide or an aluminide.", "Against the tabulated enthalpies of 26 whole reactions of 12 precursors (halides, carbonyls and RuO₄), for each molecule of precursor, the mean absolute error was 1.57 eV (47% of the mean size) in rev-vdW-DF2, 1.59 (47%) in r²SCAN+rVV10, 1.94 (57%) in optB88-vdW and 1.76 (52%) in RPBE. Every one was too far uphill in every method, so the methods' spread doesn't show this error. VASP repeated three of them in all but RPBE, and was a further 0.05 to 0.36 eV uphill (2% to 13% of the error). In rev-vdW-DF2, 93 differences between them of over 0.3 eV (5.1 on average) were 15% off, and 95% had the right sign. So rev-vdW-DF2 missed our pass mark (0.5 eV and 15%). For 3 that burn two precursors' ligands, the mean absolute error was 5.53 eV (8.9% of the mean size) in rev-vdW-DF2, 4.46 (7.1%) in r²SCAN+rVV10, 5.67 (9.1%) in optB88-vdW and 4.88 (7.8%) in RPBE. So rev-vdW-DF2 missed our pass mark (the same).", "Against 15 barriers of small molecules on Ru, Rh, Ir and NiAl, derived from measurements (three are those of functionals that match molecular beams, one of them RPBE), the mean absolute error was 0.41 eV (46% of the mean size) in rev-vdW-DF2, 0.50 (55%) in r²SCAN+rVV10, 0.35 (39%) in optB88-vdW and 0.16 (18%) in RPBE. On average rev-vdW-DF2 put the 7 from the gas 0.56 eV (77%) too low, the 5 splittings on the surface 0.29 eV (31%) too low and the 3 recombinations 0.28 eV (22%) too high. In rev-vdW-DF2, 29 differences between them of over 0.2 eV (0.87 on average) were 58% off, and 86% had the right sign. So rev-vdW-DF2 missed our pass mark (0.2 eV and 25%, with differences under 50% off and 85% right in sign). RPBE met it. Trends between faces are barely tested. No measured case had a halogen, a precursor or a large ligand, or was on Mo or a silicide.", "Against 9 binding energies of H, O and small molecules on Ru, Rh and Ir, derived from measurements, the mean absolute error was 0.33 eV (29% of the mean size) in rev-vdW-DF2, 0.49 (43%) in r²SCAN+rVV10, 0.33 (29%) in optB88-vdW and 0.29 (25%) in RPBE. In rev-vdW-DF2, all of them were too strong. RPBE's error is mostly that of NH₃ and two alkanes, which it binds too weakly or not at all. In rev-vdW-DF2, 7 differences between them of over 0.2 eV (0.61 on average) were 25% off, and 100% had the right sign. So rev-vdW-DF2 missed our pass mark (0.2 eV and 25%, with differences under 50% off and 85% right in sign). Trends between faces are barely tested. No measured case had a halogen, a precursor or a large ligand, or was on Mo or a compound."], "this_network": {"fragments": 83, "steps": {"with a saddle": 140, "with no saddle on their lowest proposed path": 1, "with an estimated top": 1}, "layers": 17}, "how_steps_are_given": "Each functional's list is the reaction energy and the barrier (electronic, in eV), and log10 of the rate constant per second at 200, 300 and 400 °C. All are for the bare face, and count from reactants that lie apart, so crowding changes them. A rate is the constant times each reactant's coverage, and a landing's is for one site at its dose's pressure. The bonds and the prefactor are rev-vdW-DF2's, and the prefactor goes with the electronic barrier at 300 °C. The lists of fastest steps rank only scissions, chosen transfers and desorption, and not additions or most other reverse steps, which may be faster.", "cycle": {"simulation": "rev-vdW-DF2's at 325 °C", "outcome": "self-limited growth", "its last cycle's balance for each Ru atom, to two figures, without traces but with side reactions, which an endless supply of gas can make huge": "Ru(Me-amd)2(CO)2(g) + 1.6e+07 N2H4(g) → Ru(s) + 1.9 CH3NC(CH3)NCH2(g) + 0.15 C2H4(g) + 0.22 NHNH(g) + 0.07 HCN(g) + 2 CO(g) + 3.2e+07 H2(g) + 1.6e+07 N2(g) + 9800 NH3(g)", "doubt": "For its gases to leave at 325 °C, the model's crowding has to weaken their binding: CH3NC(CH3)NCH2's by at least 1.3 eV. On a real face they may stay, or react in another way.", "route": "One closed route along that cycle's net flows, for one unit of Ru. Others run beside it, so its net reaction needn't be the balance. On balance this route takes up no N2H4.", "net": {"reaction": "Ru(Me-amd)2(CO)2(g) → Ru(s) + 2 CH3NC(CH3)NCH2(g) + 2 CO(g) + H2(g)", "electronic energy, and free energy at 200, 300 and 400 °C with each gas at 1 bar, in eV": {"rev-vdW-DF2": [4.64, 1.37, 0.79, 0.21], "r²SCAN+rVV10": [5.06, 1.79, 1.21, 0.63], "optB88-vdW": [4.64, 1.37, 0.79, 0.21], "RPBE": [3.76, 0.49, -0.09, -0.67]}, "agreement": "The functionals disagree on the sign at 300 °C, where they differ by up to 1.30 eV, or 181% of its mean size.", "by_other_methods": {"about": "Enthalpy at 298 K, partly from measurement. The gases and the solid's free atoms are in each method, in Gaussians, with rev-vdW-DF2's vibrations. The atoms condense by their elements' measured enthalpies of sublimation (CRC Handbook, 2000), and a compound forms from its elements in rev-vdW-DF2. It has no spin–orbit coupling, whose lowering of a heavy atom would put deposition further downhill. No rate or simulation uses it. Against the tabulated enthalpies of 12 reductions of gaseous halides and oxides by H₂, the mean absolute error was 0.46 eV (20% of the mean size) in ωB97M-V, 0.55 (23%) in ωB97M(2) and 0.35 (15%) in CCSD(T). So ωB97M-V missed our pass mark (0.5 eV and 15%). On the 26 reactions by which the slabs' methods were checked, the mean absolute error was 0.72 eV (21% of the mean size) in ωB97M-V, 0.85 (25%) in ωB97M(2) and 0.32 (9.4%) in CCSD(T). On the 3 that burn ligands, the mean absolute error was 1.68 eV (2.7% of the mean size) in ωB97M-V, 1.68 (2.7%) in ωB97M(2) and 0.32 (2.1%) in CCSD(T) (on the 1 that gave a value). No scored case had Rh or Ir.", "enthalpy_at_25_°C_eV": {"CCSD(T)": 3.5, "ωB97M-V": 3.1, "ωB97M(2)": 3.92}}}, "doses": [{"dose": "Ru(Me-amd)2(CO)2", "sum": "Ru(Me-amd)2(CO)2(g) → Ru(s) + 2 CH3NC(CH3)NCH2(g) + 2 CO(g) + H2(g)", "steps": [{"step": "Ru(Me-amd)2(CO)2(g) → Ru(Me-amd)2(CO)2*", "rev-vdW-DF2": [-5.67, 0.0, 3.6, 3.6, 3.6], "r²SCAN+rVV10": [-6.44, 0.0, 3.6, 3.6, 3.6], "optB88-vdW": [-5.54, 0.0, 3.6, 3.6, 3.6], "RPBE": [-1.88, 0.0, 3.6, 3.6, 3.6]}, {"step": "Ru(Me-amd)2(CO)2* → Ru(Me-amd)(CO)2* + Me-amd*", "rev-vdW-DF2": [-1.55, 0.14, 11.5, 11.8, 12.0], "r²SCAN+rVV10": [-1.64, 0.12, 11.8, 12.0, 12.2], "optB88-vdW": [-1.56, 0.08, 12.2, 12.4, 12.5], "RPBE": [-2.07, 0.04, 12.5, 12.6, 12.7], "bonds_at_the_saddle": "Ru–N 2.56 Å", "log10_prefactor": 13.0}, {"step": "Ru(Me-amd)(CO)2* → Ru(Me-amd)(CO)* + CO*", "rev-vdW-DF2": [-0.17, 0.08, 12.0, 12.2, 12.3], "r²SCAN+rVV10": [-0.22, 0.09, 11.8, 12.0, 12.2], "optB88-vdW": [-0.1, 0.04, 12.4, 12.5, 12.6], "RPBE": [-0.2, 0.0, 13.0, 13.1, 13.1], "bonds_at_the_saddle": "Ru–C 2.26 Å", "log10_prefactor": 12.9}, {"step": "Ru(Me-amd)(CO)* → Ru(Me-amd)* + CO*", "rev-vdW-DF2": [-0.17, 0.15, 11.4, 11.6, 11.8], "r²SCAN+rVV10": [-0.23, 0.21, 10.7, 11.1, 11.4], "optB88-vdW": [-0.09, 0.1, 11.9, 12.1, 12.2], "RPBE": [0.1, 0.1, 11.6, 11.8, 12.0], "bonds_at_the_saddle": "Ru–C 2.36 Å", "log10_prefactor": 12.9}, {"step": "Ru(Me-amd)* → Ru* + Me-amd*", "note": "Its lowest proposed path had no saddle. Any further barrier is the height of a pose on that path over the lowest one.", "rev-vdW-DF2": [-0.16, 0.25, 11.0, 11.6, 12.0], "r²SCAN+rVV10": [-0.18, 0.3, 10.6, 11.2, 11.6], "optB88-vdW": [-0.17, 0.22, 11.4, 11.8, 12.2], "RPBE": [-0.17, 0.13, 12.4, 12.7, 12.9], "log10_prefactor": 13.8}, {"step": "Me-amd* → CH3NC(CH3)NCH2* + H*", "times": "2", "rev-vdW-DF2": [-0.16, 0.67, 7.3, 8.3, 9.0], "r²SCAN+rVV10": [-0.19, 0.7, 7.0, 8.1, 8.8], "optB88-vdW": [-0.1, 0.77, 6.3, 7.5, 8.3], "RPBE": [-0.09, 0.85, 5.5, 6.8, 7.7], "bonds_at_the_saddle": "C–H 1.54 Å", "log10_prefactor": 14.2}, {"step": "CH3NC(CH3)NCH2* → CH3NC(CH3)NCH2(g)", "times": "2", "rev-vdW-DF2": [3.74, 3.74, -20.5, -13.6, -8.9], "r²SCAN+rVV10": [4.12, 4.12, -24.5, -17.0, -11.7], "optB88-vdW": [3.71, 3.71, -20.1, -13.4, -8.6], "RPBE": [2.32, 2.32, -5.3, -1.1, 1.8], "log10_prefactor": 19.2}, {"step": "CO* → CO(g)", "times": "2", "rev-vdW-DF2": [2.17, 2.17, -6.0, -2.1, 0.7], "r²SCAN+rVV10": [2.4, 2.4, -8.5, -4.1, -1.1], "optB88-vdW": [2.03, 2.03, -4.6, -0.9, 1.7], "RPBE": [1.42, 1.42, 2.0, 4.5, 6.3], "log10_prefactor": 17.0}, {"step": "2 H* → H2*, with no saddle by assumption", "note": "Many starts of H2* fell apart as they relaxed on the learned potential PET-MAD, so the simulation lets it split and rejoin with no saddle, beside any path that has one. DFT didn't test that.", "reaction_energy_eV": {"rev-vdW-DF2": 0.68, "r²SCAN+rVV10": 0.75, "optB88-vdW": 0.67, "RPBE": 0.64}}, {"step": "H2* → H2(g)", "rev-vdW-DF2": [0.61, 0.61, 7.9, 9.0, 9.7], "r²SCAN+rVV10": [0.76, 0.76, 6.3, 7.6, 8.5], "optB88-vdW": [0.55, 0.55, 8.5, 9.5, 10.1], "RPBE": [0.41, 0.41, 10.0, 10.7, 11.1], "log10_prefactor": 14.3}, {"step": "Ru* → Ru(s)", "reaction_energy_eV": {"rev-vdW-DF2": -0.42, "r²SCAN+rVV10": -0.42, "optB88-vdW": -0.39, "RPBE": -0.36}}]}]}, "competing_reactions": {"fastest_steps_of_each_reactant_and_ligand": {"Ru(Me-amd)2(CO)2*": [{"step": "Ru(Me-amd)2(CO)2* → Ru(Me-amd)(CO)2* + Me-amd*", "values": "as above"}, {"step": "Ru(Me-amd)2(CO)2* → Ru(Me-amd)2(CO)* + CO*", "note": "Its top is the highest of several saddles.", "rev-vdW-DF2": [-1.06, 0.45, 8.1, 8.9, 9.5], "r²SCAN+rVV10": [-1.11, 0.54, 7.1, 8.1, 8.8], "optB88-vdW": [-1.07, 0.48, 7.8, 8.7, 9.3], "RPBE": [-1.18, 0.49, 7.6, 8.5, 9.2], "bonds_at_the_saddle": "Ru–C 3.23 Å", "log10_prefactor": 12.9}, {"step": "Ru(Me-amd)2(CO)2* → Ru(CH3NC(CH3)NCH2)(Me-amd)(CO)2* + H*", "note": "Its top is the highest of several saddles.", "rev-vdW-DF2": [-0.29, 0.73, 7.2, 8.3, 9.1], "r²SCAN+rVV10": [-0.34, 0.82, 6.3, 7.6, 8.5], "optB88-vdW": [-0.24, 0.87, 5.8, 7.1, 8.1], "RPBE": [-0.15, 0.93, 5.2, 6.6, 7.7], "bonds_at_the_saddle": "C–H 1.58 Å", "log10_prefactor": 14.8}, {"step": "Ru(Me-amd)2(CO)2* → Ru(Me-amd)2(CO)2(g)", "rev-vdW-DF2": [5.67, 5.67, -35.4, -24.9, -17.5], "r²SCAN+rVV10": [6.44, 6.44, -43.6, -31.6, -23.3], "optB88-vdW": [5.54, 5.54, -34.1, -23.8, -16.6], "RPBE": [1.88, 1.88, 4.9, 8.4, 10.8], "log10_prefactor": 25.0}], "N2H4*": [{"step": "N2H4* → 2 NH2*", "rev-vdW-DF2": [-2.42, 0.3, 10.9, 11.3, 11.7], "r²SCAN+rVV10": [-2.54, 0.39, 9.9, 10.6, 11.0], "optB88-vdW": [-2.46, 0.26, 11.3, 11.7, 12.0], "RPBE": [-2.49, 0.27, 11.2, 11.6, 11.9], "bonds_at_the_saddle": "N–N 1.81 Å", "log10_prefactor": 14.0}, {"step": "N2H4* → NH2NH* + H*", "rev-vdW-DF2": [-0.56, 0.68, 8.0, 8.9, 9.6], "r²SCAN+rVV10": [-0.62, 0.74, 7.3, 8.3, 9.1], "optB88-vdW": [-0.52, 0.71, 7.6, 8.6, 9.3], "RPBE": [-0.41, 0.81, 6.7, 7.8, 8.6], "bonds_at_the_saddle": "N–H 1.53 Å", "log10_prefactor": 14.9}, {"step": "Me-amd* + N2H4* → HMe-amd* + NH2NH*", "rev-vdW-DF2": [-0.16, 0.89, 3.1, 4.5, 5.5], "r²SCAN+rVV10": [-0.12, 1.0, 1.9, 3.6, 4.7], "optB88-vdW": [-0.07, 0.93, 2.8, 4.2, 5.3], "RPBE": [0.21, 1.25, -0.7, 1.4, 2.9], "bonds_at_the_saddle": "N–H 1.20 Å, N–H 1.44 Å", "log10_prefactor": 12.4}, {"step": "N2H4* → N2H4(g)", "rev-vdW-DF2": [2.04, 2.04, -4.1, -0.5, 2.0], "r²SCAN+rVV10": [2.25, 2.25, -6.2, -2.2, 0.5], "optB88-vdW": [2.0, 2.0, -3.6, -0.1, 2.4], "RPBE": [1.19, 1.19, 5.0, 7.0, 8.4], "log10_prefactor": 17.5}], "Me-amd*": [{"step": "Me-amd* → CH3NC(CH3)NCH2* + H*", "values": "as above"}, {"step": "Me-amd* + N2H4* → HMe-amd* + NH2NH*", "values": "as above"}], "CO*": [{"step": "CO* → C* + O*", "rev-vdW-DF2": [-0.33, 0.89, 3.5, 5.1, 6.2], "r²SCAN+rVV10": [-0.4, 0.94, 3.0, 4.7, 5.9], "optB88-vdW": [-0.28, 0.9, 3.3, 5.0, 6.1], "RPBE": [-0.35, 0.93, 3.1, 4.8, 6.0], "bonds_at_the_saddle": "C–O 1.93 Å", "log10_prefactor": 13.0}, {"step": "CO* → CO(g)", "values": "as above"}]}, "the_precursor_alone": {"about": "One dose and purge of the precursor on the clean face at 400 °C, in rev-vdW-DF2's simulation.", "gases_given_off_less_taken_up_per_nm2": {"H2(g)": 35, "CO(g)": 20, "HCN(g)": 17, "CH3NC(CH3)NCH2(g)": 11, "Ru(Me-amd)2(CO)2(g)": -9.9, "N2(g)": 0.1, "CO2(g)": 0.014}, "left_on_each_nm2": {"C2*": 8.6}, "doubt": "For its gases to leave at 400 °C, the model's crowding has to weaken their binding: CH3NC(CH3)NCH2's by at least 1.1 eV. On a real face they may stay, or react in another way.", "one_of_its_routes": "Ru(Me-amd)2(CO)2(g) → Ru(s) + 2 CH3NC(CH3)NCH2(g) + 2 CO(g) + H2(g)", "steps": [{"step": "Ru(Me-amd)2(CO)2(g) → Ru(Me-amd)2(CO)2*", "values": "as above"}, {"step": "Ru(Me-amd)2(CO)2* → Ru(Me-amd)(CO)2* + Me-amd*", "values": "as above"}, {"step": "Ru(Me-amd)(CO)2* → Ru(Me-amd)(CO)* + CO*", "values": "as above"}, {"step": "Ru(Me-amd)(CO)* → Ru(Me-amd)* + CO*", "values": "as above"}, {"step": "Ru(Me-amd)* → Ru* + Me-amd*", "values": "as above"}, {"step": "Me-amd* → CH3NC(CH3)NCH2* + H*", "times": "2", "values": "as above"}, {"step": "CH3NC(CH3)NCH2* → CH3NC(CH3)NCH2(g)", "times": "2", "values": "as above"}, {"step": "CO* → CO(g)", "times": "2", "values": "as above"}, {"step": "2 H* → H2*, with no saddle by assumption", "values": "as above"}, {"step": "H2* → H2(g)", "values": "as above"}, {"step": "Ru* → Ru(s)", "values": "as above"}]}, "by_thermodynamics": {"about": "Each reactant's most favourable overall reaction by itself or with the film, whatever its rate, among the calculated solids and this network's gases, by rev-vdW-DF2's free energy at 300 °C.", "Ru(Me-amd)2(CO)2": {"reaction": "Ru(Me-amd)2(CO)2(g) → Ru(s) + 9/2 C(s) + CO2(g) + 2 N2(g) + 9/2 CH4(g)", "electronic energy, and free energy at 200, 300 and 400 °C with each gas at 1 bar, in eV": {"rev-vdW-DF2": [-3.36, -7.7, -8.5, -9.28], "r²SCAN+rVV10": [-3.4, -7.74, -8.54, -9.33], "optB88-vdW": [-3.38, -7.72, -8.52, -9.3], "RPBE": [-4.24, -8.58, -9.38, -10.17]}, "agreement": "The functionals agree on the sign at 300 °C, where they differ by up to 0.88 eV, or 10% of its mean size."}, "N2H4": {"reaction": "N2H4(g) → 2 H2(g) + N2(g)", "electronic energy, and free energy at 200, 300 and 400 °C with each gas at 1 bar, in eV": {"rev-vdW-DF2": [-0.21, -1.88, -2.13, -2.38], "r²SCAN+rVV10": [-0.06, -1.73, -1.98, -2.23], "optB88-vdW": [-0.34, -2.0, -2.25, -2.51], "RPBE": [-0.4, -2.07, -2.32, -2.57]}, "agreement": "The functionals agree on the sign at 300 °C, where they differ by up to 0.34 eV, or 16% of its mean size."}}, "decomposition_in_the_gas": {"method": "Single points in Gaussian bases in our DFT code, on PBE0-D3(BJ) structures, for the single steps that a search with the learned potential OrbMol-v2 found likeliest. Saddles have transition-state theory's rates, and bonds that break without one a ceiling, from rejoining at every collision. The rates are for 10 Pa of the vapour in 100 Pa of N2, and are forward ones alone, so less is lost where the products rejoin. Surfaces, chains and routes of several steps aren't counted, and can be far faster. Against 5 measured rates of silanes' and aluminium alkyls' eliminations at high pressure, the rates were off by a mean factor of 18.1 in ωB97M-V, 19.8 in PBE0-D3(BJ) and 86.0 in r²SCAN-D4. As free-energy barriers, in ωB97M-V, 8 differences between them of over 0.2 eV (0.68 on average) were 29% off, and 100% had the right sign. So ωB97M-V missed our pass mark (tenfold, with differences under 50% off and 85% right in sign). No transition metal's rate was checked, nor the slowing at low pressure. These rates aren't in the simulation.", "Ru(Me-amd)2(CO)2": {"fastest_at_400_°C": "Ru(Me-amd)2(CO)2 → Ru(Me-amd)2(CO) + CO", "log10 of a ceiling on the calculated channels' forward rate per second at 200, 300 and 400 °C": {"ωB97M-V": [0.5, 3.6, 5.7], "PBE0-D3(BJ)": [-1.7, 1.6, 4.0], "r²SCAN-D4": [-1.7, 2.1, 3.8], "ωB97M(2)": [-1.5, 2.0, 4.4], "CCSD(T)": [-0.5, 2.7, 5.0]}}, "N2H4": {"fastest_at_400_°C": "N2H4 → 2 NH2", "doubts": ["The total lacks N2H4 → NHNH + H2, which has no rate but may be faster."], "log10 of a ceiling on the calculated channels' forward rate per second at 200, 300 and 400 °C": {"ωB97M-V": [-16.7, -11.6, -8.0], "PBE0-D3(BJ)": [-16.1, -11.1, -7.6], "r²SCAN-D4": [-13.5, -9.0, -5.9], "ωB97M(2)": [-16.8, -11.7, -8.1], "CCSD(T)": [-15.6, -10.7, -7.3]}}}}, "simulated_growth": {"about": "Simulated every 25 °C. Growth is the metal's atoms a nm² in the last cycle, and counts from 0.15. It's unlimited, as in chemical vapour deposition, if it's over 30 or if a dose of the precursor by itself still deposits over a quarter as much after 200 to 1,900 s of it, on the shared steps, which lack any traps or routes that this cycle's add. That deposit may then still be changing, by tenfold or more. What one reactant deposits otherwise is named at about that share, and etching is a net loss of the metal. Such rates assume an endless supply of gas. Self-limited growth needn't be saturated, since the cycle may clear the residues that stop a reactant by itself. A window is where growth is self-limited, the metal's share of the deposit is within 9 at.% of the film's, the precursor doesn't go on depositing with its residues, and no foreign solid is named. One is named only if it's favoured at the end of every dose (in unlimited growth, of the precursor's), among the elements and the incomplete set of compounds, nearly all binary, that were calculated. The face also has to hold over one atom a nm² of each of its foreign elements, even if only in whole ligands, so a solid may be favoured within a window too. Of several, the one that gains most for each of its atoms is named, though another may be more stable. Where the cycles swing, and no solid passes that test in all of them, one that passes it in over half of them is named. All four functionals put every checked deposition from a halide, a carbonyl or RuO4 too far uphill, by about half of its enthalpy's mean size, so a lack of growth, or etching, may be false even where they agree.", "doubt": "In the model all sites are alike, and each fragment and top has the best place that was found, so on this face every site can act as the step's edge, and the terraces have no paths of their own. As the precursor lands, a ligand already lets go of much of its hold on the metal, so its binding includes that, and its first barriers aren't those of the whole molecule. Whether a search finds such a form is partly chance, and can make similar precursors' binding differ by over 2 eV. The precursor's carbon has no sink in the model's main runs, so any that stays shuts the face, and limits the growth by assumption. A lack of deposition by the precursor alone, or a window's upper end, is therefore no sign that it's stable. In the other limit, if its carbon can also become graphite with no barrier, which may be too easy, the precursor alone first goes on depositing at 125 °C in rev-vdW-DF2. Only bare C atoms and chains become graphite, so any other fragments can jam the face, and delay that by over 100 K. Growth counts as self-limited at 250 to 650 °C in rev-vdW-DF2; 75 to 125 and 175 to 650 °C in optB88-vdW; 250 to 650 °C in RPBE, though it's unlimited at a lower temperature. Only thresholds tell the two apart, so it may still rise in step with the dose. At 125 °C in optB88-vdW the cycles don't settle, but swing, and their mean is given. Such swings need the model's uniform layer, and may not be real.", "rev-vdW-DF2": {"outcomes": {"50 to 75 °C": "no growth of Ru, with solid C favoured", "100 °C": "self-limited growth", "125 °C": "unlimited growth, with solid C favoured", "150 to 225 °C": "no growth of Ru, with solid C favoured", "250 to 650 °C": "self-limited growth"}, "°C": [100, 150, 200, 250, 300, 350, 400], "Ru in a cycle": [0.25, 0.009, 0.045, 0.2, 0.46, 1.1, 1.4], "Ru from the precursor alone, with no sink for its carbon": [0.029, 0.012, 0.0051, 0.007, 0.012, 0.015, 0.028], "Ru from the precursor alone, if its residues can form solids, and its carbon graphite, with no barrier": [0.067, 5.2, 15, 44, 110, 280, 640], "still_changing_in_the_last_cycle": "75 to 150 °C", "earlier_cycles_that_did_grow_where_the_last_doesn't,_if_ten_or_more": {"50 °C": 21, "75 °C": 89, "150 °C": 43, "175 °C": 18, "200 °C": 12}, "C left in broken ligands by its first dose": [10, 11, 12, 16, 17, 17, 17], "at_75_°C_where_the_cycles_give_no_growth": {"left_on_each_nm2": {"H*": 6.0, "NH*": 3.7, "CH3CNC*": 2.7, "N*": 2.5}, "most_limiting_step": "None was confirmed. Making CO* → CO(g) ten times faster both ways raises the growth a few cycles later from 0.14 to 0.4, the most of 23 tried that pile up no residue, but that gain fades. Over the last 20 of 200 more cycles the mean growth is 0.043 with that haste, and 0.082 without. No other step was followed so long."}}, "r²SCAN+rVV10": {"outcomes": {"50 to 100 °C": "no growth of Ru, with solid C favoured", "125 °C": "no growth of Ru", "150 to 250 °C": "no growth of Ru, with solid C favoured", "275 °C": "no growth of Ru", "300 to 650 °C": "self-limited growth"}, "°C": [100, 150, 200, 250, 300, 350, 400], "Ru in a cycle": [0.043, 0.064, 0.0059, 0.064, 0.21, 0.38, 0.51], "Ru from the precursor alone, with no sink for its carbon": [0, 0.027, 0.0097, 0, 0, 0, 0], "Ru from the precursor alone, if its residues can form solids, and its carbon graphite, with no barrier": [0, 0.17, 13, 38, 130, 350, 860], "still_changing_in_the_last_cycle": "125 to 175 °C", "earlier_cycles_that_did_grow_where_the_last_doesn't,_if_ten_or_more": {"150 °C": 18, "175 °C": 27, "200 °C": 10}, "C left in broken ligands by its first dose": [10, 11, 12, 17, 18, 18, 18], "at_275_°C_where_the_cycles_give_no_growth": {"left_on_each_nm2": {"C2*": 8.9, "N*": 3.5, "H*": 0.15}, "most_limiting_step": "CH3NC(CH3)NCH2* → CH3NC(CH3)NCH2(g), in the dose and purge of Ru(Me-amd)2(CO)2. Its barrier on the bare face is 4.12 eV. Made ten times faster both ways, it raises the growth a few cycles later from 0.13 to 0.73, the most of 42 tried that pile up no residue. Over the last 20 of 200 more cycles the mean growth is 0.73 with that haste, and 0.13 without."}}, "optB88-vdW": {"outcomes": {"50 °C": "unlimited growth, with solid C favoured", "75 to 125 °C": "self-limited growth", "150 °C": "no growth of Ru, with solid C favoured", "175 to 225 °C": "self-limited growth, with solid C favoured", "250 to 650 °C": "self-limited growth"}, "°C": [100, 150, 200, 250, 300, 350, 400], "Ru in a cycle": [0.15, 0.083, 0.77, 1.5, 2.9, 3.5, 3.5], "Ru from the precursor alone, with no sink for its carbon": [0, 0, 0.017, 0.017, 0.023, 0.023, 0.029], "Ru from the precursor alone, if its residues can form solids, and its carbon graphite, with no barrier": [0, 0, 110, 700, 3100, 8400, 18000], "still_changing_in_the_last_cycle": "50 to 75 °C", "earlier_cycles_that_did_grow_where_the_last_doesn't,_if_ten_or_more": {"150 °C": 37}, "where_the_layer_swings_from_cycle_to_cycle_so_that_the_last_ones'_mean_is_given": "125 °C", "C left in broken ligands by its first dose": [10, 14, 17, 18, 18, 17, 17]}, "RPBE": {"°C": [100, 150, 200, 250, 300, 350, 400], "Ru in a cycle": [0.061, 0.33, 3.8, 9.3, 5.3, 14, 22], "Ru from the precursor alone, with no sink for its carbon": [0.059, 0.75, 1.9, 1.9, 0.2, 0.12, 0.086], "Ru from the precursor alone, if its residues can form solids, and its carbon graphite, with no barrier": [0.06, 1.4, 5.0, 21, 9.0, 0.61, 0.086], "still_changing_in_the_last_cycle": "150 and 250 to 275 °C", "C left in broken ligands by its first dose": [12, 11, 3.8, 3.9, 4.1, 4.6, 6.7], "at_100_°C_where_the_cycles_give_no_growth": {"left_on_each_nm2": {"N*": 4.9, "Ru(CH3NC(CH3)NCH2)*": 2.9, "NH*": 0.51, "H*": 0.5}, "most_limiting_step": "Ru(CH3NC(CH3)NCH2)* → Ru* + CH3NC(CH3)NCH2*, in the dose and purge of Ru(Me-amd)2(CO)2. Its barrier on the bare face is 1.08 eV. Made ten times faster both ways, it raises the growth a few cycles later from 0.061 to 0.33, the most of 29 tried that pile up no residue. Over the last 20 of 200 more cycles the mean growth is 0.32 with that haste, and 0.063 without. It makes a bare adatom, which real growth may not need."}}, "rev-vdW-DF2, if every adsorbate crowds every other": {"50 °C": "no growth of Ru, with solid C favoured", "75 °C": "no growth of Ru", "100 °C": "unlimited growth, with solid C favoured", "125 to 275 °C": "self-limited growth, with solid C favoured", "300 to 450 °C": "self-limited growth", "475 to 525 °C": "unlimited growth, with solid C favoured", "550 to 650 °C": "self-limited growth"}}, "one_simulated_cycle": {"about": "Cycle 5 of rev-vdW-DF2's simulation at 325 °C, on each nm². Only the largest amounts are given.", "doses": [{"dose": "Ru(Me-amd)2(CO)2", "gases_given_off_less_taken_up": {"CO(g)": 1.6, "CH3NC(CH3)NCH2(g)": 1.5, "H2(g)": 1.1, "Ru(Me-amd)2(CO)2(g)": -0.81, "N2(g)": 0.19}, "left_after_its_purge": {"C2*": 8.8, "N*": 1.1}}, {"dose": "N2H4", "gases_given_off_less_taken_up": {"H2(g)": 26000000, "N2H4(g)": -13000000, "N2(g)": 13000000, "NH3(g)": 8000, "NHNH(g)": 0.18, "C2H4(g)": 0.12, "HCN(g)": 0.056}, "left_after_its_purge": {"C2*": 8.7, "N*": 1.4}}]}, "simulated_window_up_to_400_°C": {"rev-vdW-DF2": "100 and 250 to 400 °C", "r²SCAN+rVV10": "300 to 400 °C", "optB88-vdW": "75 to 125 and 250 to 400 °C", "RPBE": "250 to 400 °C", "agreement": "All have one, and share 300 to 400 °C.", "rev-vdW-DF2, if every adsorbate crowds every other": "300 to 400 °C", "what the precursor's own deposition leaves of each window if its carbon can also become graphite with no barrier": {"rev-vdW-DF2": "100 °C", "r²SCAN+rVV10": "none", "optB88-vdW": "75 to 125 °C", "RPBE": "325 to 400 °C"}, "caveat": "Within rev-vdW-DF2's window, a long dose of the precursor by itself favours solid C. It might go on decomposing on that solid, which the model can't show, so a real window may end far lower.", "solids_within_a_cycle": "At 325 °C rev-vdW-DF2 favours solid C after Ru(Me-amd)2(CO)2, by 0.56 eV an atom. The model keeps such atoms on top, for another dose to remove, so a real film may be less pure, or that solid.", "self-limited growth, without the window's other conditions": {"rev-vdW-DF2": "100 and 250 to 400 °C", "r²SCAN+rVV10": "300 to 400 °C", "optB88-vdW": "75 to 125 and 175 to 400 °C", "RPBE": "250 to 400 °C"}}}